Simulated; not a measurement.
{"series": "Ions by the loss of Cl from GeF₃₋ₙClₙ, in the gas", "what_changes": "the number of F ligands that Cl replaces, n", "about": "These values are gathered from the members' own records, and the series may have further members that aren't given here. A pair of members is compared in the methods that have both. The methods disagree on it if two put it in opposite orders, each by more than any stated margin, and it's otherwise too close to tell if one is within that margin. Signs are counted likewise. A percentage is null where the mean size is within the margin. Agreement between methods doesn't show that they're right.", "quantities": [{"quantity": "the threshold at 0 K of dissociative attachment, with the electron on what is lost, in eV", "methods_and_checks": ["A threshold is the least energy that an electron has to bring for the parts at rest, with no barrier or resonance calculated, and a negative one means that the step gives out energy. Single points in PySCF, in a triple-zeta basis with diffuse functions (quadruple zeta for CCSD(T)), on ωB97X-D3(BJ) structures, with a shared spin–orbit shift and, unless the value is vertical, zero-point energy. A member may never have been made. Each ion has the lowest form that any start reached. Other isomers weren't searched for, and may lie lower. Thresholds of attachment aren't checked against measurements."], "members": [{"member": "e⁻ + GeF2Cl → GeF2 + Cl⁻", "ωB97M-V": -2.03, "PBE0-D3(BJ)": -1.78, "r²SCAN-D4": -1.71, "B2GP-PLYP-D3(BJ)": -1.91, "CCSD(T)": -1.96}, {"member": "e⁻ + GeFCl2 → GeFCl + Cl⁻", "ωB97M-V": -1.84, "PBE0-D3(BJ)": -1.61, "r²SCAN-D4": -1.56, "B2GP-PLYP-D3(BJ)": -1.73, "CCSD(T)": -1.78}, {"member": "e⁻ + GeCl3 → GeCl2 + Cl⁻", "ωB97M-V": -1.7, "PBE0-D3(BJ)": -1.49, "r²SCAN-D4": -1.45, "B2GP-PLYP-D3(BJ)": -1.6, "CCSD(T)": -1.64}], "agreement": {"margin": 0.05, "all methods": {"on_each_member's_sign": {"agree": 3, "disagree": 0}, "on_each_pair's_order": {"agree": 3, "disagree": 0}}, "PBE0-D3(BJ) against ωB97M-V": {"on_each_member's_sign": {"agree": 3, "disagree": 0}, "on_each_pair's_order": {"agree": 3, "disagree": 0}, "mean_difference": 0.23, "mean_absolute_difference_as_percent_of_the_mean_size": 12.4, "mean_absolute_difference_in_changes_between_members_as_percent_of_their_mean_size": 12.1}, "r²SCAN-D4 against ωB97M-V": {"on_each_member's_sign": {"agree": 3, "disagree": 0}, "on_each_pair's_order": {"agree": 3, "disagree": 0}, "mean_difference": 0.283, "mean_absolute_difference_as_percent_of_the_mean_size": 15.3, "mean_absolute_difference_in_changes_between_members_as_percent_of_their_mean_size": 21.2}, "B2GP-PLYP-D3(BJ) against ωB97M-V": {"on_each_member's_sign": {"agree": 3, "disagree": 0}, "on_each_pair's_order": {"agree": 3, "disagree": 0}, "mean_difference": 0.11, "mean_absolute_difference_as_percent_of_the_mean_size": 5.9, "mean_absolute_difference_in_changes_between_members_as_percent_of_their_mean_size": 6.1}, "CCSD(T) against ωB97M-V": {"on_each_member's_sign": {"agree": 3, "disagree": 0}, "on_each_pair's_order": {"agree": 3, "disagree": 0}, "mean_difference": 0.0633, "mean_absolute_difference_as_percent_of_the_mean_size": 3.4, "mean_absolute_difference_in_changes_between_members_as_percent_of_their_mean_size": 3.0}}}, {"quantity": "the threshold at 0 K of dissociative ionisation, in eV", "methods_and_checks": ["A threshold is the least energy that an electron has to bring for the parts at rest, with no barrier or resonance calculated, and a negative one means that the step gives out energy. Single points in PySCF, in a triple-zeta basis with diffuse functions (quadruple zeta for CCSD(T)), on ωB97X-D3(BJ) structures, with a shared spin–orbit shift and, unless the value is vertical, zero-point energy. A member may never have been made. Each ion has the lowest form that any start reached. Other isomers weren't searched for, and may lie lower. The check that follows covers only the members that are marked as within it. On 16 measured thresholds of dissociative ionisation (of halomethanes, three hydrides and three carbonyls), ωB97M-V is off by a mean of 0.25 eV (2.1%), which passes the limit of 3% that was set beforehand, as do its trends."], "members": [{"member": "e⁻ + GeF2Cl → GeF2⁺ + Cl + 2 e⁻", "ωB97M-V": 13.09, "PBE0-D3(BJ)": 13.16, "r²SCAN-D4": 13.23, "B2GP-PLYP-D3(BJ)": 13.1, "CCSD(T)": 13.16}, {"member": "e⁻ + GeFCl2 → GeFCl⁺ + Cl + 2 e⁻", "ωB97M-V": 12.47, "PBE0-D3(BJ)": 12.53, "r²SCAN-D4": 12.6, "B2GP-PLYP-D3(BJ)": 12.46, "CCSD(T)": 12.51}, {"member": "e⁻ + GeCl3 → GeCl2⁺ + Cl + 2 e⁻", "ωB97M-V": 12.02, "PBE0-D3(BJ)": 12.06, "r²SCAN-D4": 12.12, "B2GP-PLYP-D3(BJ)": 11.99, "CCSD(T)": 12.04}], "agreement": {"margin": 0.05, "all methods": {"on_each_member's_sign": {"agree": 3, "disagree": 0}, "on_each_pair's_order": {"agree": 3, "disagree": 0}}, "PBE0-D3(BJ) against ωB97M-V": {"on_each_member's_sign": {"agree": 3, "disagree": 0}, "on_each_pair's_order": {"agree": 3, "disagree": 0}, "mean_difference": 0.0567, "mean_absolute_difference_as_percent_of_the_mean_size": 0.5, "mean_absolute_difference_in_changes_between_members_as_percent_of_their_mean_size": 2.8}, "r²SCAN-D4 against ωB97M-V": {"on_each_member's_sign": {"agree": 3, "disagree": 0}, "on_each_pair's_order": {"agree": 3, "disagree": 0}, "mean_difference": 0.123, "mean_absolute_difference_as_percent_of_the_mean_size": 1.0, "mean_absolute_difference_in_changes_between_members_as_percent_of_their_mean_size": 3.7}, "B2GP-PLYP-D3(BJ) against ωB97M-V": {"on_each_member's_sign": {"agree": 3, "disagree": 0}, "on_each_pair's_order": {"agree": 3, "disagree": 0}, "mean_difference": -0.01, "mean_absolute_difference_as_percent_of_the_mean_size": 0.1, "mean_absolute_difference_in_changes_between_members_as_percent_of_their_mean_size": 3.7}, "CCSD(T) against ωB97M-V": {"on_each_member's_sign": {"agree": 3, "disagree": 0}, "on_each_pair's_order": {"agree": 3, "disagree": 0}, "mean_difference": 0.0433, "mean_absolute_difference_as_percent_of_the_mean_size": 0.3, "mean_absolute_difference_in_changes_between_members_as_percent_of_their_mean_size": 4.7}}}, {"quantity": "the threshold at 0 K of dissociative attachment, with the electron on what remains, in eV", "methods_and_checks": ["A threshold is the least energy that an electron has to bring for the parts at rest, with no barrier or resonance calculated, and a negative one means that the step gives out energy. Single points in PySCF, in a triple-zeta basis with diffuse functions (quadruple zeta for CCSD(T)), on ωB97X-D3(BJ) structures, with a shared spin–orbit shift and, unless the value is vertical, zero-point energy. A member may never have been made. Each ion has the lowest form that any start reached. Other isomers weren't searched for, and may lie lower. Thresholds of attachment aren't checked against measurements."], "members": [{"member": "e⁻ + GeF2Cl → GeF2⁻ + Cl", "ωB97M-V": 0.85, "PBE0-D3(BJ)": 0.91, "r²SCAN-D4": 0.99, "B2GP-PLYP-D3(BJ)": 0.87, "CCSD(T)": 0.86}, {"member": "e⁻ + GeFCl2 → GeFCl⁻ + Cl", "ωB97M-V": 0.65, "PBE0-D3(BJ)": 0.73, "r²SCAN-D4": 0.8, "B2GP-PLYP-D3(BJ)": 0.68, "CCSD(T)": 0.65}, {"member": "e⁻ + GeCl3 → GeCl2⁻ + Cl", "ωB97M-V": 0.47, "PBE0-D3(BJ)": 0.55, "r²SCAN-D4": 0.6, "B2GP-PLYP-D3(BJ)": 0.49, "CCSD(T)": 0.45}], "agreement": {"margin": 0.05, "all methods": {"on_each_member's_sign": {"agree": 3, "disagree": 0}, "on_each_pair's_order": {"agree": 3, "disagree": 0}}, "PBE0-D3(BJ) against ωB97M-V": {"on_each_member's_sign": {"agree": 3, "disagree": 0}, "on_each_pair's_order": {"agree": 3, "disagree": 0}, "mean_difference": 0.0733, "mean_absolute_difference_as_percent_of_the_mean_size": 11.2, "mean_absolute_difference_in_changes_between_members_as_percent_of_their_mean_size": 5.3}, "r²SCAN-D4 against ωB97M-V": {"on_each_member's_sign": {"agree": 3, "disagree": 0}, "on_each_pair's_order": {"agree": 3, "disagree": 0}, "mean_difference": 0.14, "mean_absolute_difference_as_percent_of_the_mean_size": 21.3, "mean_absolute_difference_in_changes_between_members_as_percent_of_their_mean_size": 5.3}, "B2GP-PLYP-D3(BJ) against ωB97M-V": {"on_each_member's_sign": {"agree": 3, "disagree": 0}, "on_each_pair's_order": {"agree": 3, "disagree": 0}, "mean_difference": 0.0233, "mean_absolute_difference_as_percent_of_the_mean_size": 3.6, "mean_absolute_difference_in_changes_between_members_as_percent_of_their_mean_size": 2.6}, "CCSD(T) against ωB97M-V": {"on_each_member's_sign": {"agree": 3, "disagree": 0}, "on_each_pair's_order": {"agree": 3, "disagree": 0}, "mean_difference": -0.00333, "mean_absolute_difference_as_percent_of_the_mean_size": 1.5, "mean_absolute_difference_in_changes_between_members_as_percent_of_their_mean_size": 7.9}}}]}